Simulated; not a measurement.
{"formula": "Ba2NiCuSb2", "space_group": "P-6m2", "property": "plasma frequency and Fermi velocity", "method": {"name": "r²SCAN+rVV10", "program": "The DFT code and BoltzTraP2 26.3.1", "known_error": "In our tests on 28 metals, its plasma frequencies missed the measured ones by 13% in the median and were mostly too high, most of all in the magnets Fe and FeSn, at 1.7 and 2.6 times the measured."}, "notes": ["BoltzTraP2 interpolated the bands from 288 irreducible k-points. The sums over the Fermi surface are at 300 K, without spin–orbit coupling. The plasma frequency is Drude's, unscreened. All electrons are taken to have one mean free path λ, which isn't calculated. Correlations that make electrons heavier are left out.", "These are the figures of the magnetic order that is given, and can change much with that order."], "caution": "The crystal's structure or ground state is in some doubt; see the notes after the results.", "values": {"plasma_frequency_eV": 2.82, "rms_fermi_velocity_1e5_m_per_s": 3.92, "resistivity_times_mean_free_path_1e-16_ohm_m2": 30.5, "lowest_plasma_frequency_eV": 0.23, "highest_plasma_frequency_eV": 3.45, "resistivity_times_mean_free_path_along_best_axis_1e-16_ohm_m2": 20.5, "resistivity_times_mean_free_path_along_worst_axis_1e-16_ohm_m2": null, "spin_polarisation_of_current_percent": -5}, "structure": {"cell": {"a": 4.465, "c": 9.794}, "sites": [["Ba", "2g", 0, 0, 0.2463], ["Ni", "1c", "1/3", "2/3", 0], ["Cu", "1f", "2/3", "1/3", 0.5], ["Sb", "1d", "1/3", "2/3", 0.5], ["Sb", "1e", "2/3", "1/3", 0]], "relaxed_in": "r²SCAN+rVV10", "starting_structure": "a calculated one from the Open Quantum Materials Database"}, "ground_state": {"method": "r²SCAN+rVV10", "program": "dft", "energy_above_hull_meV_per_atom": 65, "magnetic_order": "ferromagnetic", "kind_of_order_is_decided_in_this_method": false}, "notes_on_the_results": {"notes": ["The plasma frequency is 3.45 eV in the ab plane and 0.23 along c, with a root mean square of 2.82.", "The resistivity times λ is 20.5 × 10⁻¹⁶ Ω m² in the ab plane and 1200 along c, with a harmonic mean of 30.5. A product of over 999 isn't given as a value, since it is only rough, and the k-mesh's noise can make it far too low.", "The mean plasma frequency is 1.95 eV for the majority spin and 2.04 eV for the minority spin, which add in squares. In these sums the two spins have 0.14 and 0.42 states per eV and atom, with root-mean-square velocities of 5.46 and 3.27 × 10⁵ m/s. With one relaxation time, the current's spin polarisation is 5%, in favour of the minority spin.", "The remaining notes are on the crystal's structure and ground state.", "The magnetic order is undecided, since the lowest states are too close to rank with confidence. DFT often gives a metal weak moments that the real one lacks, so this one's may not be real."]}, "run_times": {"this_property": ["r²SCAN+rVV10 single point with band energies, 5 runs (6 atoms, 605 k-points, spin-polarised): from 16 s (bands at 48 k-points) to 26 s (bands at 320 k-points) on 16 vCPUs (AMD EPYC), summing to 1.8 min.", "BoltzTraP2, band interpolation and Boltzmann transport, 3 runs (6 atoms, 10 bands): from 5 s (48 irreducible k-points) to 6 s (288 irreducible k-points) on 4 vCPUs (AMD EPYC), summing to 16 s.", "Together these used 30 vCPU-minutes."]}}